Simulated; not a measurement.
{"formula": "BaAg2Au4", "space_group": "I4/mmm", "property": "orbital make-up of the electronic states", "method": {"name": "r²SCAN, with Löwdin's projections of the states", "program": "our DFT code", "known_error": "In our tests on 61 crystals, our DFT code and VASP agreed within 0.05 eV on a centre and 1 point on a share nine times in ten, but another choice of orbitals often changes a share by 10 to 60% of itself, and typically moves a centre by 0.1 eV, or by 0.3 for an early metal's d and 0.7 for a metal's p."}, "notes": ["Our DFT code projects the states on free atoms' orbitals, made orthogonal by Löwdin's method, and our own script averages over energy, so counts and shares are approximate.", "A shell's centre is the mean energy of the middle 80% of its filled states, over all its element's atoms, and its marks are the means around their 10% and 90% points. Its count includes its share of the bonds, so a formally empty shell has one too.", "Energies are from the Fermi level, and states are counted down to −12 eV, or −17 for Ba 5p. A shell may have gaps between its marks, so its centre is a mean and needn't be a level. Weight in a distant band can pull a mark far out, and the centre too.", "Densities of states are of both spins, and are converged to about 5%, except beside narrow peaks and in dips. Those at the Fermi level are averaged over about 0.1 eV, so beside a steep edge they take in its tail.", "The empty d shell of Ba is projected on for the shares, and not for the counts.", "The d shell of Ba is wide enough to take in part of the neighbours' states, so its weight at the Fermi level can be too high.", "These states are calculated without spin–orbit coupling, which would split Au 5d and Ba 5p."], "caution": "Some of these results are doubtful; see the notes after them.", "structure": {"cell": {"a": 7.351, "c": 5.502}, "sites": [["Ba", "2a", 0, 0, 0], ["Ag", "4d", 0, 0.5, 0.25], ["Au", "8h", 0.3059, 0.3059, 0]], "relaxed_in": "r²SCAN", "starting_structure": "a calculated one from the Alexandria database"}, "values": {"filled_shells": {"Ba 5p": {"electrons_per_atom": 6.0, "centre_eV": -13.37, "lower_mark_eV": -13.4, "upper_mark_eV": -12.2}, "Ag 4d": {"electrons_per_atom": 9.9, "centre_eV": -4.47, "lower_mark_eV": -5.9, "upper_mark_eV": -3.0}, "Au 5d": {"electrons_per_atom": 9.8, "centre_eV": -4.18, "lower_mark_eV": -5.6, "upper_mark_eV": -2.7}}, "states_at_the_fermi_level_per_eV_per_atom": 0.35, "mean_states_per_eV_per_atom_in_ranges_from_the_fermi_level": {"−1.5 to 0 eV": 0.23, "−0.3 to 0 eV": 0.36, "0 to 0.3 eV": 0.3, "0 to 1.5 eV": 0.34}, "shares_at_the_fermi_level_percent": {"Ba 5d": 19, "Au 5d": 11, "Ag 4d": 6, "the rest": 64}, "states_at_the_fermi_level_per_eV_per_atom_of_its_element": {"Ba 5d": 0.45, "Ag 4d": 0.077, "Au 5d": 0.066}}, "ground_state": {"method": "r²SCAN", "program": "our DFT code", "energy_above_hull_meV_per_atom": 34, "magnetic_order": "none"}, "notes_on_the_results": {"notes": ["Within 1.5 eV of the Fermi level the density of states, per eV and atom and averaged over about 0.1 eV, is highest (0.42) at +1.20 eV. Within 1.5 eV of the Fermi level it is lowest (0.17) at −1.00 eV.", "The rest of the states lies in shells that aren't named, such as most elements' outer s, or in no orbital, as between the atoms. At the Fermi level it is so large that the named shells are a poor description. Most metals' empty p shells aren't projected on, so their neighbours' counts and shares take in part of that weight."]}, "run_times": {"this_property": ["Our DFT code, r²SCAN single point with density of states, 2 runs (7 atoms, 8×8×8 k-mesh, 15×15×15 k-mesh for the density of states): 19 s each on 16 vCPUs (Intel Xeon).", "Of these, the runs added for the analysis of the shells (methods run: r²SCAN) used 5.1 vCPU-minutes.", "Of these, the runs added for the analysis of the Fermi level (methods run: r²SCAN) used 5.1 vCPU-minutes.", "A calculation may also rest on runs that weren't added for it."]}}